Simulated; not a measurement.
{"formula": "Ca2EuRuO6", "space_group": "Pc", "property": "relaxed structure and formation energy", "method": {"name": "r²SCAN", "program": "dft", "known_error": "On oxides and halides in our tests, it missed measured formation enthalpies by 0.07 eV per atom and volumes by 1% on average. Its competing phases and elements may have used any of our builds. Put on one zero, their energies agreed within 0.13 meV per atom in nine of ten, but about one magnetic run in fifty ended in another state."}, "notes": ["A learned potential took the relaxation's first steps, and DFT finished it. No distortion of lower symmetry was looked for, except any that an order of spins or orbitals brings, so the crystal may be unstable against one.", "The hull is built from a list of measured and predicted phases of these elements, in the same method. Most of those were relaxed by a learned potential and then loosely by DFT, which in a few left the potential's cell as it was.", "In our tests the cohesive energies of 22 transition metals missed by 0.4 eV per atom on average, and a compound carries its elements' errors in proportion.", "A label such as Ca1 counts that element's sites, in the structure's order.", "Our list of phases has no other structure of this formula, so none was compared.", "r²SCAN puts Eu's filled 4f levels too high, which narrows the gap of a compound of divalent Eu or closes it, and its volume can be 5% too small. It also binds trivalent Eu too weakly, by about 0.6 eV for each Eu atom beyond its usual error, in our test against measurement.", "Its gap is called direct or indirect in the zone of the magnetic cell, which is twice as large as the crystal's primitive cell and folds its bands.", "Beside the open 4f shell of trivalent Ce, Eu or Yb, the gap in r²SCAN usually opens at the 4f levels, and was 4 to 8 times too narrow in our tests on five oxides.", "The calculation leaves out spin–orbit coupling, which is strong on Ru, and can change or remove the moments, and with them the order and any gap.", "r²SCAN can choose the wrong magnetic order, or give one to a crystal that really has none."], "caution": "Some of these results are doubtful; see the notes after them.", "structure": {"cell": {"a": 5.521, "b": 5.844, "c": 9.726, "beta": 124.91}, "sites": [["Ca", "2a", 0, 0.19, 0], ["Ca", "2a", 0.2637, 0.2452, 0.7455], ["Eu", "2a", 0.5224, 0.3136, 0.4853], ["Ru", "2a", 0.766, 0.248, 0.2461], ["O", "2a", 0.0037, 0.4278, 0.1977], ["O", "2a", 0.1142, 0.193, 0.4748], ["O", "2a", 0.4217, 0.3063, 0.0198], ["O", "2a", 0.5316, 0.0732, 0.3012], ["O", "2a", 0.6634, 0.4765, 0.8195], ["O", "2a", 0.8589, 0.0322, 0.6746]], "relaxed_in": "r²SCAN", "before_relaxation": {"source": "a guess, made by putting other elements into another crystal's structure, and relaxing or resizing it with learned potentials", "space_group": "Pc", "cell": {"a": 5.537, "b": 5.831, "c": 9.726, "beta": 124.59}, "sites": [["Ca", "2a", 0, 0.1899, 0], ["Ca", "2a", 0.2668, 0.2447, 0.7469], ["Eu", "2a", 0.5292, 0.3138, 0.492], ["Ru", "2a", 0.7669, 0.2491, 0.2465], ["O", "2a", 0.0016, 0.4302, 0.1961], ["O", "2a", 0.1183, 0.1964, 0.4746], ["O", "2a", 0.4243, 0.3023, 0.0198], ["O", "2a", 0.5368, 0.0741, 0.304], ["O", "2a", 0.6623, 0.4734, 0.8165], ["O", "2a", 0.8602, 0.0331, 0.6745]]}}, "values": {"formation_energy_eV_per_atom": -2.552, "energy_above_hull_meV_per_atom": 2, "cohesive_energy_eV_per_atom": 5.52, "band_gap_eV": 0.25, "gap_is_direct": false, "least_direct_gap_eV": 0.32, "density_g_per_cm3": 5.54, "volume_Å3_per_atom": 12.87, "magnetic_order": "antiferromagnetic", "kind_of_order_is_decided_in_this_method": true, "net_moment_μB_per_formula_unit": 0.0, "dimensions_of_bonding": 3, "is_polar": true, "nearest_neighbours_Å": {"Ru–O": 1.94, "Ca–O": 2.24, "Eu–O": 2.3}, "neighbours": {"Ca1": "8 O at 2.33 to 2.94 Å [1 more O at 3.38 Å]", "Ca2": "6 O at 2.24 to 2.32 Å [CaO₆ octahedron, angles 83 to 96°]", "Eu": "8 O at 2.30 to 3.03 Å [1 more O at 3.40 Å]", "Ru": "6 O at 1.94 to 1.97 Å [RuO₆ octahedron]", "O1": "1 Ru at 1.94 Å, 2 Ca at 2.27 and 2.36 Å and 2 Eu at 2.70 and 2.71 Å", "O2 and O3": "1 Ru at 1.95 to 1.96 Å, 2 Ca at 2.28 to 2.38 Å and 1 Eu at 2.31 to 2.36 Å", "O4": "1 Ru at 1.95 Å, 3 Ca (1 at 2.24, 1 at 2.66 and 1 at 2.80 Å) and 1 Eu at 2.30 Å", "O5": "1 Ru at 1.97 Å, 2 Ca at 2.32 and 2.37 Å and 2 Eu at 2.48 and 3.03 Å", "O6": "1 Ru at 1.96 Å, 3 Ca (1 at 2.29, 1 at 2.59 and 1 at 2.94 Å) and 1 Eu at 2.37 Å"}, "shortest_distances_of_other_pairs_Å": {"Ca–Ca": 3.21, "Ca–Eu": 3.21, "Ca–Ru": 3.27, "Eu–Ru": 3.3}, "lowest_mixture_of_other_formulas": [{"formula": "Ca4Ru2O9", "space_group": "P2_1/c", "share_of_atoms": 0.75, "formation_energy_eV_per_atom": -2.36, "structure_is_by_analogy": true}, {"formula": "Eu2O3", "space_group": "Ia-3", "share_of_atoms": 0.25, "formation_energy_eV_per_atom": -3.137}], "energy_above_that_mixture_meV_per_atom": 2}, "notes_on_the_results": {"notes": ["Through its 8 O, Ca1 shares faces with 1 Ca and 1 Ru, edges with 2 Ca, 4 Eu and 2 Ru, and corners with 5 Ca, 2 Eu and 1 Ru. Through its 6 O, Ca2 shares faces with 1 Ca and 1 Eu, edges with 2 Ca and 2 Eu, and corners with 1 Ca (Ca–O–Ca 112°), 1 Eu and 6 Ru. Through its 8 O, Eu shares faces with 1 Ca and 1 Ru, edges with 6 Ca and 2 Ru, and corners with 3 Ca, 4 Eu and 1 Ru. Through its 6 O, Ru shares faces with 1 Ca and 1 Eu, edges with 2 Ca and 2 Eu, and corners with 7 Ca and 1 Eu.", "The formation energy is relative to fcc Ca, distorted bcc Eu (antiferromagnetic in r²SCAN), hcp Ru and O₂ molecules.", "The relaxed crystal is itself among the listed phases, one built by analogy with a form of Ca₂NdRuO₆.", "Its Eu has a moment of about 6 μB, which marks it as trivalent, or nearly so. The real trivalent ion has no moment in its ground state, since its orbital moment, which is left out here, cancels its spin. r²SCAN also puts its one empty majority-spin 4f level at or just above the Fermi level, which closes any real gap or makes it far too narrow."]}, "run_times": {"relaxation_and_ground_state": ["The learned potential PET-OMat, first guess at the structure, which DFT may not use (20 atoms): 16 s on 4 vCPUs (AMD EPYC).", "r²SCAN single point (20 atoms, 36 k-points, spin-polarised): 70 s on 4 vCPUs (Intel Xeon).", "r²SCAN single point, 28 runs (spin-polarised): from 15 s (20 atoms, 54 k-points, light settings) to 3.9 min (80 atoms, 24 k-points, light settings) on 16 vCPUs, summing to 21 min.", "r²SCAN relaxation, 2 runs (20 atoms, 72 k-points, spin-polarised): 77 s (6 steps) and 2.3 min (7 steps) on 16 vCPUs (Intel Xeon).", "r²SCAN single point with band energies, 2 runs (40 atoms, 80 k-points, spin-polarised): 2.8 min (bands at 33 k-points) and 5.5 min (bands at 109 k-points) on 16 vCPUs (Intel Xeon).", "Together these used 8.9 vCPU-hours."]}}